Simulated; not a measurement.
{"formula": "Sc5SbTe4", "space_group": "Immm", "property": "orbital make-up of the electronic states", "method": {"name": "r²SCAN+rVV10, with Löwdin's projections of the states", "program": "our DFT code", "known_error": "In our tests on 61 crystals, our DFT code and VASP agreed within 0.05 eV on a centre and 1 point on a share nine times in ten, but another choice of orbitals often changes a share by 10 to 60% of itself, and typically moves a centre by 0.1 eV, or by 0.3 for an early metal's d and 0.7 for a metal's p."}, "notes": ["Our DFT code projects the states on free atoms' orbitals, made orthogonal by Löwdin's method, and our own script averages over energy, so counts and shares are approximate.", "A shell's centre is the mean energy of the middle 80% of its filled states, over all its element's atoms, and its marks are the means around their 10% and 90% points. Its count includes its share of the bonds, so a formally empty shell has one too.", "Energies are from the Fermi level, and states are counted down to −17 eV. A shell may have gaps between its marks, so its centre is a mean and needn't be a level. Weight in a distant band can pull a mark far out, and the centre too.", "Densities of states are of both spins, and are converged to about 5%, except beside narrow peaks and in dips. Those at the Fermi level are averaged over about 0.1 eV, so beside a steep edge they take in its tail.", "The rest of the states lies in shells that aren't named, such as most elements' outer s, or in no orbital, as between the atoms. Most metals' empty p shells aren't projected on, so their neighbours' counts and shares take in part of that weight.", "The d shell of Sc is wide enough to take in part of the neighbours' states, so its weight in the filled states and at the Fermi level can be too high.", "These states are calculated without spin–orbit coupling, which would split Sb 5p and Te 5p."], "values": {"filled_shells": {"Sc 3d": {"electrons_per_atom": 2.0, "centre_eV": -2.83, "lower_mark_eV": -7.4, "upper_mark_eV": -0.2}, "Sb 5s": {"electrons_per_atom": 1.6, "centre_eV": -10.22, "lower_mark_eV": -10.5, "upper_mark_eV": -8.9}, "Sb 5p": {"electrons_per_atom": 4.1, "centre_eV": -3.23, "lower_mark_eV": -5.3, "upper_mark_eV": -2.3}, "Te 5s": {"electrons_per_atom": 1.7, "centre_eV": -12.92, "lower_mark_eV": -13.4, "upper_mark_eV": -12.2}, "Te 5p": {"electrons_per_atom": 4.7, "centre_eV": -4.61, "lower_mark_eV": -6.0, "upper_mark_eV": -3.3}}, "states_at_the_fermi_level_per_eV_per_atom": 0.66, "mean_states_per_eV_per_atom_in_ranges_from_the_fermi_level": {"−1.5 to 0 eV": 0.27, "−0.3 to 0 eV": 0.56, "0 to 0.3 eV": 0.8, "0 to 1.5 eV": 1.81}, "shares_at_the_fermi_level_percent": {"Sc 3d": 87, "Te 5p": 4, "Sb 5p": 1, "the rest": 7}, "states_at_the_fermi_level_per_eV_per_atom_of_its_element": {"Sc 3d": 1.14, "Sb 5s": 0.005, "Sb 5p": 0.081, "Te 5s": 0.006, "Te 5p": 0.066}}, "structure": {"cell": {"a": 4.138, "b": 5.853, "c": 20.777}, "sites": [["Sc", "2a", 0, 0, 0], ["Sc", "4i", 0, 0, 0.2014], ["Sc", "4i", 0, 0, 0.4038], ["Sb", "2d", 0.5, 0, 0.5], ["Te", "4j", 0.5, 0, 0.1009], ["Te", "4j", 0.5, 0, 0.3013]], "relaxed_in": "r²SCAN+rVV10", "starting_structure": "a calculated one from the Alexandria database"}, "ground_state": {"method": "r²SCAN+rVV10", "program": "our DFT code", "energy_above_hull_meV_per_atom": 57, "magnetic_order": "none"}, "notes_on_the_results": {"notes": ["Within 1.5 eV of the Fermi level the density of states, per eV and atom and averaged over about 0.1 eV, is highest (3.23) at +1.30 eV. Within 1.5 eV of the Fermi level it is lowest (0.031) at the lower end of that range."]}, "run_times": {"this_property": ["Our DFT code, r²SCAN+rVV10 single point with density of states (10 atoms, 9×9×9 k-mesh, 16×16×16 k-mesh for the density of states): 78 s on 16 vCPUs (AMD EPYC)."]}}